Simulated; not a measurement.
{"formula": "Y6MgRh2", "space_group": "Immm", "property": "magnetic ground state among collinear orders", "method": {"name": "r²SCAN", "program": "dft", "known_error": "On metals with no moment on V to Ni or in an f shell in our tests, it told rightly whether a magnet has a net moment or is an antiferromagnet in 4 of 7, gave moments to 7 of 18 that have no magnetic order, and made weak magnets' moments several times too large. Its competing phases and elements may have used any of our builds. Put on one zero, their energies agreed within 0.13 meV per atom in nine of ten, but about one magnetic run in fifty ended in another state."}, "values": {"magnetic_order": "none", "kind_of_order_is_decided_in_this_method": true, "net_moment_μB_per_formula_unit": 0.0}, "structure": {"cell": {"a": 9.454, "b": 9.676, "c": 10.439}, "sites": [["Y", "8l", 0, 0.2002, 0.2359], ["Y", "8m", 0.3098, 0, 0.3245], ["Y", "8n", 0.287, 0.1809, 0], ["Mg", "2a", 0, 0, 0], ["Mg", "2c", 0.5, 0.5, 0], ["Rh", "4g", 0, 0.3279, 0], ["Rh", "4j", 0.5, 0, 0.1287]], "relaxed_in": "r²SCAN", "starting_structure": "a calculated one from the Alexandria database"}, "ground_state": {"method": "r²SCAN", "program": "dft", "energy_above_hull_meV_per_atom": 19}, "notes_on_the_results": {"notes": ["No lower state came from starting with parallel or opposed spins."]}}